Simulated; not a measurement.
{"formula": "Cu3O2(AsO4)", "space_group": "Cmc2_1", "property": "orbital make-up of the electronic states", "method": {"name": "r²SCAN, with Löwdin's projections of the states", "program": "our DFT code", "known_error": "In our tests on 61 crystals, our DFT code and VASP agreed within 0.05 eV on a centre and 1 point on a share nine times in ten, but another choice of orbitals often changes a share by 10 to 60% of itself, and typically moves a centre by 0.1 eV, or by 0.3 for an early metal's d and 0.7 for a metal's p."}, "notes": ["Our DFT code projects the states on free atoms' orbitals, made orthogonal by Löwdin's method, and our own script averages over energy, so counts and shares are approximate.", "A shell's centre is the mean energy of the middle 80% of its filled states, over all its element's atoms, and its marks are the means around their 10% and 90% points. Its count includes its share of the bonds, so a formally empty shell has one too.", "What a shell has below the lowest energy that is counted, as in the 2s bands of N, O and F, is left out, so its count can be short.", "Energies are from the valence-band top, and states are counted down to −12 eV, or −17 for As 4s. A shell may have gaps between its marks, so its centre is a mean and needn't be a level. Weight in a distant band can pull a mark far out, and the centre too.", "The shares of the highest filled and the lowest empty state are means over any states that are degenerate with them. Those within 0.3 eV can differ, since a flatter band nearby can outweigh that state.", "The rest of the states lies in shells that aren't named, such as most elements' outer s, or in no orbital, as between the atoms. Most metals' empty p shells aren't projected on, so their neighbours' counts and shares take in part of that weight.", "The remaining notes are on the crystal's structure and ground state.", "r²SCAN can choose the wrong magnetic order, or give one to a crystal that really has none."], "caution": "The crystal's structure or ground state is in some doubt; see the notes after the results.", "values": {"filled_shells": {"Cu 3d": {"electrons_per_atom": 9.1, "centre_eV": -2.36, "lower_mark_eV": -5.2, "upper_mark_eV": -0.6}, "As 4s": {"electrons_per_atom": 0.6, "centre_eV": -9.51, "lower_mark_eV": -9.7, "upper_mark_eV": -6.7}, "As 4p": {"electrons_per_atom": 1.2, "centre_eV": -5.63, "lower_mark_eV": -6.8, "upper_mark_eV": -2.3}, "O 2p": {"electrons_per_atom": 5.0, "centre_eV": -3.53, "lower_mark_eV": -6.6, "upper_mark_eV": -0.8}}, "shares_within_0.3_eV_of_the_valence_band_top_percent": {"Cu 3d": 49, "O 2p": 48, "the rest": 3}, "shares_within_0.3_eV_of_the_conduction_band_bottom_percent": {"Cu 3d": 52, "O 2p": 42, "the rest": 6}, "shares_of_the_highest_filled_state_percent": {"O 2p": 51, "Cu 3d": 45, "the rest": 3}, "shares_of_the_lowest_empty_state_percent": {"Cu 3d": 50, "O 2p": 43, "the rest": 7}}, "structure": {"cell": {"a": 8.083, "b": 11.538, "c": 5.214}, "sites": [["Cu", "4a", 0, 0.0077, 0], ["Cu", "8b", 0.1875, 0.3745, 0.1351], ["As", "4a", 0, 0.3009, 0.5831], ["O", "4a", 0, 0.3249, 0.9054], ["O", "4a", 0, 0.421, 0.3827], ["O", "8b", 0.1552, 0.0153, 0.7479], ["O", "8b", 0.17, 0.2328, 0.4738]], "relaxed_in": "r²SCAN", "starting_structure": "a calculated one from the Alexandria database"}, "ground_state": {"method": "r²SCAN", "program": "our DFT code", "energy_above_hull_meV_per_atom": 70, "magnetic_order": "antiferromagnetic", "kind_of_order_is_decided_in_this_method": false}, "notes_on_the_results": {"notes": ["The remaining notes are on the crystal's structure and ground state.", "The magnetic order is undecided, since the lowest states are too close to rank with confidence.", "The gap depends on the order: in r²SCAN and on the same k-points, another state, with a net moment of 2.0 μB per formula unit, has a gap that is 0.05 eV narrower.", "Without a U, the gap in r²SCAN of a compound with moments on an open d shell can be several times too narrow."]}, "run_times": {"this_property": ["Our DFT code, r²SCAN single point with density of states (20 atoms, 150 k-points, 891-point k-mesh for the density of states, spin-polarised): 3.8 min on 16 vCPUs (AMD EPYC)."]}}